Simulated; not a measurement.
{"material": "amorphous Mg₄₀B₂₁Ti₂₁Zr₁₈", "nominal_atomic_percent": {"B": 21.0, "Mg": 40.0, "Ti": 21.0, "Zr": 18.0}, "how_its_cells_were_made": "The learned potential PET-MAD-S 1.6 cooled 6 melts of about 99 atoms (starting temperature 3000 to 3700 K) at 82 to 100 K/ps, with its pressure corrected to DFT's, to 45% of their starting temperature, and then to 300 K in a few ps. VASP, in r²SCAN at one k-point, without spin, then relaxed each glass's atoms and volume at 0 K. So fast a quench leaves more disorder than a real glass has, and the composition may really crystallise or unmix.", "caution": "Some of these results are doubtful; see the notes after them.", "cell": "Number 2 of 6. One cell's values scatter about the glass's.", "atoms_in_the_cell": {"B": 20, "Mg": 39, "Ti": 21, "Zr": 18}, "structure": {"method": "A learned potential's quench, relaxed in r²SCAN by VASP.", "cubic_cell_side_angstrom": 12.135, "positions_angstrom": {"B": [[10.59, 10.11, 6.48], [1.04, 3.74, 0.92], [11.37, 5.34, 9.58], [10.26, 5.15, 10.91], [1.98, 4.87, 8.21], [0.59, 4.87, 5.44], [1.66, 10.63, 7.4], [6.39, 1.86, 11.58], [1.26, 3.22, 8.59], [0.88, 4.67, 9.53], [10.09, 8.47, 6.87], [0.19, 7.6, 3.94], [11.31, 7.9, 2.62], [0.01, 2.4, 1.59], [10.34, 12.12, 2.82], [1.07, 8.62, 5.02], [12.01, 8.47, 1.18], [0.19, 2.67, 12.0], [11.26, 10.85, 3.65], [1.56, 5.79, 6.76]], "Mg": [[4.11, 11.06, 8.01], [1.82, 10.24, 9.75], [10.29, 10.65, 10.64], [6.67, 11.53, 6.57], [3.81, 8.21, 2.42], [7.15, 2.47, 4.05], [5.67, 8.65, 6.85], [9.68, 4.0, 5.66], [5.48, 11.9, 3.98], [6.09, 4.83, 1.89], [2.18, 1.64, 1.1], [0.7, 10.76, 0.44], [7.58, 9.62, 4.63], [5.61, 6.82, 4.36], [6.44, 1.43, 9.18], [4.92, 1.61, 6.33], [4.38, 10.24, 11.79], [8.09, 7.58, 2.53], [8.07, 0.11, 2.58], [2.26, 8.02, 0.03], [2.71, 1.0, 4.5], [8.51, 6.85, 6.13], [8.7, 4.82, 2.94], [6.45, 9.85, 9.69], [6.6, 6.45, 9.21], [11.76, 7.0, 6.24], [4.04, 8.3, 9.44], [4.03, 0.92, 10.77], [6.35, 4.38, 6.66], [3.17, 11.22, 2.22], [4.36, 3.75, 3.94], [3.91, 6.08, 7.26], [8.15, 1.9, 6.84], [11.82, 8.34, 11.0], [11.47, 11.7, 7.98], [8.35, 8.64, 11.57], [9.33, 0.81, 9.33], [0.62, 0.73, 10.52], [6.32, 9.9, 1.8]], "Ti": [[0.7, 6.35, 1.89], [11.4, 3.12, 10.03], [2.13, 3.25, 10.89], [10.33, 6.81, 0.81], [2.21, 8.47, 6.98], [8.67, 2.85, 11.05], [1.0, 6.87, 8.85], [0.86, 9.46, 2.96], [10.54, 8.89, 4.6], [12.11, 2.22, 5.41], [11.92, 9.13, 7.97], [0.48, 10.8, 5.52], [10.71, 4.06, 0.91], [7.87, 2.58, 1.05], [10.34, 2.3, 3.2], [11.87, 4.61, 7.52], [0.3, 0.46, 3.05], [0.41, 5.44, 11.53], [11.18, 2.18, 7.54], [8.18, 5.47, 11.75], [11.26, 5.67, 3.78]], "Zr": [[9.91, 7.16, 9.11], [1.15, 3.62, 3.31], [2.2, 6.48, 4.5], [5.64, 7.18, 0.02], [7.46, 11.96, 11.76], [9.02, 4.34, 8.8], [5.21, 1.61, 1.45], [2.41, 3.56, 6.29], [9.9, 12.07, 5.2], [10.42, 1.03, 0.55], [5.56, 4.05, 11.18], [1.9, 0.93, 7.72], [8.82, 10.05, 7.88], [3.9, 3.26, 8.61], [3.27, 9.99, 5.08], [3.14, 5.75, 10.32], [10.11, 9.98, 1.76], [3.13, 4.99, 1.17]]}}, "density": {"method": "The volume that VASP's r²SCAN gave after the learned potential's quench.", "known_error": "Against 31 measured amorphous metals it was 3% high on average, and its root-mean-square error in a change was 9%.", "g_per_cm3": 3.54}, "resistivity": {"method": "Calculated by the Kubo–Greenwood formula, in r²SCAN without spin, by our plane-wave PAW DFT code, at 500 eV on a shifted 3×3×3 mesh. The formula's delta function is broadened to a half-width of 0.1 eV at 1/e of its height. The conductivity is averaged over the axes. The structure is VASP's relaxed one, with no thermal motion, so the temperature enters only by the Fermi function. Spin–orbit coupling, localisation beyond the cell, and a real sample's impurities, voids and surfaces are left out.", "known_error": "It narrowly missed our bar on 93 measured amorphous metals with under 40% of Mn, Fe and Co. It was about 10% low on average, and the root-mean-square error of the logarithm was 26% (32% among films), against 53% for one constant. By a split made afterwards, the 71 that are based on transition metals give 21% against 28%, with 83% of clearly different pairs in the right order, where our bar is 85%. All ten that measure over 300 µΩ cm came out at 0.4 to 0.7 of that. Only one of the 93 held nitrogen, and none was a boride or phosphide of an early transition metal.", "at_300_k_microohm_cm": 189.0, "at_other_broadenings_microohm_cm": {"0.05 eV": 196.0, "0.2 eV": 189.0, "0.4 eV": 183.0}, "notes_on_the_results": {"cautions": ["Among the checked alloys that were calculated at 100 to 200 µΩ cm, one constant did as well as this method (22%), so a small difference from another such alloy may not be real."]}}, "density_of_states": {"method": "Our sums over the same levels, in r²SCAN without spin, by our plane-wave PAW DFT code, each broadened by exp(−x²/s²) with s = 0.15 eV, and counting both spins.", "known_error": "It wasn't checked against measurements. A measured Sommerfeld coefficient is larger than the bare one, by the electrons' coupling to vibrations and spins.", "at_the_fermi_level_per_ev_and_atom": 0.69}, "notes_on_the_results": {"caution": ["Some or all of this alloy's cells have partly unmixed, into domains about as wide as a cell. So the values can depend on the cell's size, and needn't be a uniform glass's."]}, "run_times": ["r²SCAN ground state and Kubo–Greenwood sums in our DFT code (98 atoms): 200 s on 16 vCPUs (AMD EPYC)."]}